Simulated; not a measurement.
{"material": "amorphous Ge₂₃Sb₁₁Se₆₆", "nominal_atomic_percent": {"Ge": 23.0, "Sb": 11.0, "Se": 66.0}, "how_its_cells_were_made": "A learned potential (a NEP) cooled 6 melts of about 100 atoms (starting temperature 1200 K) at 0.7 K/ps, under 0.3 GPa, and another, PET-MAD, annealed them. VASP, in r²SCAN+rVV10 without spin, then relaxed each glass's atoms and volume at 0 K. The melts were cooled under a load, which was chosen to bring six trial glasses near their measured densities. So fast a quench leaves more disorder than a real glass has, and the composition may really crystallise or unmix.", "cell": "Number 6 of 6. One cell's values scatter about the glass's.", "atoms_in_the_cell": {"Ge": 23, "Sb": 12, "Se": 67}, "structure": {"method": "A learned potential's quench, last relaxed in r²SCAN+rVV10 by our DFT code.", "cubic_cell_side_angstrom": 14.777, "positions_angstrom": {"Ge": [[1.35, 3.33, 11.24], [6.35, 4.97, 7.18], [1.89, 11.93, 12.41], [14.62, 5.86, 8.95], [10.76, 0.2, 12.51], [4.4, 6.11, 2.32], [5.87, 11.02, 3.55], [13.43, 8.38, 7.66], [6.51, 0.7, 1.55], [1.34, 7.11, 1.16], [7.23, 8.25, 11.18], [1.46, 1.63, 5.44], [9.66, 5.84, 12.41], [9.12, 2.81, 10.57], [0.86, 11.03, 9.04], [3.84, 14.05, 4.04], [9.03, 10.41, 9.8], [0.2, 2.59, 8.07], [5.98, 7.84, 4.98], [4.15, 9.74, 10.07], [8.76, 2.59, 14.17], [11.55, 10.65, 1.85], [11.39, 12.85, 10.57]], "Sb": [[13.62, 2.91, 3.68], [7.58, 12.6, 0.45], [11.02, 11.94, 7.11], [12.42, 13.75, 3.95], [0.58, 2.89, 0.06], [5.97, 1.97, 8.4], [11.35, 7.62, 0.34], [2.24, 14.05, 0.28], [3.47, 5.68, 13.48], [12.12, 6.94, 4.63], [9.24, 4.55, 4.62], [3.54, 11.33, 6.91]], "Se": [[4.58, 1.21, 2.8], [1.88, 5.34, 10.02], [2.35, 9.17, 8.58], [1.75, 3.7, 6.63], [5.46, 11.14, 8.68], [9.82, 6.82, 3.45], [13.23, 3.96, 8.93], [14.75, 11.09, 11.21], [5.84, 2.98, 6.0], [7.47, 2.88, 1.35], [2.03, 12.94, 8.43], [8.0, 13.98, 2.61], [3.58, 10.24, 12.29], [8.59, 11.98, 8.09], [11.25, 8.09, 6.83], [6.15, 14.51, 14.2], [3.56, 7.97, 1.06], [7.57, 6.81, 13.03], [13.31, 3.97, 1.28], [7.42, 2.54, 12.21], [3.31, 0.33, 6.12], [9.63, 5.1, 10.17], [14.16, 3.32, 12.53], [14.13, 10.62, 7.25], [13.33, 9.46, 0.32], [1.33, 11.64, 14.68], [14.59, 8.66, 2.13], [8.58, 5.63, 6.9], [6.61, 6.51, 3.08], [2.29, 12.66, 3.13], [5.63, 12.83, 5.17], [11.33, 10.49, 10.38], [5.74, 4.36, 9.39], [5.36, 11.47, 1.31], [7.76, 9.16, 5.81], [4.19, 4.33, 0.8], [3.31, 3.16, 12.54], [12.08, 13.83, 8.57], [11.64, 4.44, 5.53], [9.24, 13.64, 11.3], [11.42, 7.42, 12.55], [5.06, 7.6, 10.5], [11.7, 1.28, 3.08], [8.59, 1.78, 8.53], [0.12, 6.73, 6.73], [2.98, 5.84, 4.19], [11.84, 9.93, 3.98], [10.22, 13.59, 5.28], [7.51, 10.57, 11.64], [1.12, 5.36, 2.79], [10.09, 0.7, 14.7], [0.87, 6.26, 13.82], [1.0, 1.4, 3.16], [11.26, 2.11, 11.22], [4.84, 6.75, 6.72], [14.63, 0.37, 0.23], [2.62, 14.12, 12.29], [12.71, 13.64, 12.38], [8.72, 8.1, 9.34], [8.08, 10.21, 3.75], [10.28, 4.41, 14.18], [14.23, 0.93, 6.56], [1.3, 1.43, 9.81], [11.67, 12.95, 1.54], [9.85, 9.76, 0.43], [13.54, 7.72, 9.93], [4.3, 9.39, 4.3]]}}, "density": {"method": "The volume that VASP's r²SCAN+rVV10 gave after the learned potential's quench.", "known_error": "It was about 4% under the measured density in 32 chalcogenide glasses and films.", "g_per_cm3": 4.33}, "thermal_conductivity": {"method": "Calculated by the harmonic theory of Allen and Feldman, in r²SCAN+rVV10 without spin, by our plane-wave PAW DFT code. That relaxed the cell's atoms again at its volume, to 0.003 eV/Å, and found its force constants by perturbation theory, at 300 eV and Γ. They were interpolated to 4×4×4 wavevectors, with the long-ranged forces of the Born charges. A mode's diffusivity sums its couplings to the others by the heat flux, and we gave that sum's delta function a Gaussian's standard deviation of 0.37 meV, which is four spacings of the lower half of the modes. The modes have Bose–Einstein statistics, and the structure is frozen at every temperature. Anharmonicity, the long free paths of sound waves, any electrons' heat and a film's interfaces are left out.", "known_error": "It usually reads low, and it failed its check on changes. For about 35 chalcogenide glasses and films at room temperature, it gave a median of about 0.75 of the measured value, and 0.6 to 1.15 for eight in ten. Most bulk selenides read about 0.7, as did Ge₂Sb₂Te₅, the best-measured film, while one laboratory's films and two Te-rich glasses mostly read high. It followed the changes among bulk Ge–Ga–Se glasses, but among like tellurides it did worse than assuming none. Other temperatures are unchecked, and many such glasses soften or crystallise below 600 K.", "at_300_k_w_per_m_k": 0.141, "along_x_y_and_z_at_300_k_w_per_m_k": [0.11, 0.159, 0.153], "by_temperature_w_per_m_k": {"100 K": 0.126, "150 K": 0.134, "200 K": 0.138, "250 K": 0.14, "300 K": 0.141, "400 K": 0.142, "500 K": 0.143, "600 K": 0.143}}, "dielectric_response": {"method": "Perturbation theory in r²SCAN+rVV10 by our DFT code, on one shifted k-point, with the ions' part from the harmonic modes at Γ. One soft mode can dominate that part in a cell.", "known_error": "These weren't checked against measurements, and defect levels in a quenched cell's gap can inflate them. In 99 chalcogenide cells the electronic constant was a median 6% above that of a method in VASP, and the static one 9%.", "electronic_dielectric_constant": 6.45, "static_dielectric_constant": 11.2, "mean_born_charges_e": {"Ge": 2.44, "Sb": 2.52, "Se": -1.29}}, "run_times": ["r²SCAN+rVV10 relaxation, perturbation theory with a field and Allen–Feldman sums in our DFT code (102 atoms): 2,763 s on 16 vCPUs (AMD EPYC)."]}